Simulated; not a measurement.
{"material": "monolayer InSe on Nb(100)", "family": "contacts to monolayer semiconductors", "design": {"channel": "InSe", "contact": "Nb", "face": "(100)"}, "system": "monolayer InSe on Nb(100)", "channel": "InSe", "contact": "Nb", "contact_structure": "bcc", "contact_face": "(100)", "method": "One unstrained sheet on a slab of the contact, relaxed in r²SCAN+rVV10 by our DFT code, with 0.1 eV of Gaussian smearing, from a structure that the learned potential PET-MAD had chosen and relaxed. The free sheet's HSE06 band edges, with spin–orbit shifts from r²SCAN in VASP, are placed by the electrostatic potential at the sheet's innermost atoms. The values are the cells' weighted mean.", "check_against_measurements": {"summary": "Against published spectra of 18 monolayers on clean conductors (such as those of Bruix et al.), hole barriers were 0.20 eV off (root mean square, and 0.64 at worst), and the change from one channel to another 0.13 eV off, while three monolayer transistors' electron barriers (Xing et al. and Liu et al.) were 0.16 to 0.63 eV under the calculated ones. The change from one contact to another is much less sure: in those spectra it was 0.23 eV off, no better than predicting no change (0.20), and in devices, mostly of thicker flakes that were calculated as one sheet, it was 0.34 eV off against 0.42, a gain that rests on one laboratory's series, with only 5 of 14 large calculated changes measured at half their size or more. One more measured contact gave no result, as its relaxation didn't settle. A later comparison, with one spectrum each of MoSSe, WSSe, PtTe₂, phosphorene, arsenene and PbI₂ (such as that of Sakano et al.), was worse: their hole barriers were 0.38 eV off (0.73 for phosphorene), and a change of channel 0.41 eV, against 0.73 for predicting none. Beyond those, only the dichalcogenides of Mo and W, PtSe₂, InSe and GaSe were compared. The other properties, the metallic compounds and most of the other contacts weren't.", "properties": {"electron barrier": {"bar": "missed, with an error of 0.23 eV in a change of contact in spectra, against 0.20 for predicting no change, though it met the bar in devices and, over all the spectra, for a change of channel", "least_change_taken_as_resolved": "0.45 eV"}, "hole barrier": {"bar": "missed, with an error of 0.23 eV in a change of contact in spectra, against 0.20 for predicting no change, though it met the bar in devices and, over all the spectra, for a change of channel", "least_change_taken_as_resolved": "0.45 eV"}}, "failed": {"a barrier's change between two contacts, against spectra": "an error in a change of 0.23 eV, against a bar of 0.40 and 0.20 for predicting no change, though it beat that against devices"}}, "limits": "This is an ideal, clean and static contact to an undoped sheet, unlike a metal that is evaporated straight onto one. The free sheet's edges are moved rigidly, which leaves out the contact's screening of the gap and the mixing of their states. Barriers read from transistors can be far lower. Only pure Fe, Co and Ni have spin, and no charge density wave is looked for, though a contact's free top layer can relax into one. The sheet can shift one thin slab's work function by up to about 0.3 eV.", "caution": "Some of these results are doubtful; see the notes after them.", "definitions": "The electron barrier is the sheet's conduction edge less the Fermi level, and the hole barrier the Fermi level less its valence edge. The spacing is between the two facing planes of atoms. The work of separation parts the two without letting either relax.", "free_sheet": {"structure": "GaSe type", "lattice_A": [4.007, 4.007], "ionisation_energy_eV": 6.473, "electron_affinity_eV": 4.061}, "values": {"electron_barrier_eV": 0.935, "hole_barrier_eV": 1.477, "work_function_of_slab_underside_eV": 3.62, "vacuum_level_change_on_adding_sheet_eV": 1.492, "rigid_work_of_separation_J_per_m2": 4.712, "spacing_between_outer_planes_A": 1.643}, "cells": [{"contact_thickness": "5 planes", "contact_strains": [0.032, -0.007], "area_A2": 166.87, "weight": 0.5, "values": {"electron_barrier_eV": 1.002, "hole_barrier_eV": 1.41, "work_function_of_slab_underside_eV": 3.616, "vacuum_level_change_on_adding_sheet_eV": 1.548, "rigid_work_of_separation_J_per_m2": 4.841, "spacing_between_outer_planes_A": 1.594}, "largest_force_eV_per_A": 0.028, "structure_from_learned_potential": {"cell_A": [[0.0, 13.881, 0.0], [-12.021, -6.941, 0.0], [0.0, 0.0, 28.306]], "symbols": ["In", "In", "Se", "Se", "In", "In", "Se", "Se", "In", "In", "Se", "Se", "In", "In", "Se", "Se", "In", "In", "Se", "Se", "In", "In", "Se", "Se", "In", "In", "Se", "Se", "In", "In", "Se", "Se", "In", "In", "Se", "Se", "In", "In", "Se", "Se", "In", "In", "Se", "Se", "In", "In", "Se", "Se", "Nb", "Nb", "Nb", "Nb", "Nb", "Nb", "Nb", "Nb", "Nb", "Nb", "Nb", "Nb", "Nb", "Nb", "Nb", "Nb", "Nb", "Nb", "Nb", "Nb", "Nb", "Nb", "Nb", "Nb", "Nb", "Nb", "Nb", "Nb", "Nb", "Nb", "Nb", "Nb", "Nb", "Nb", "Nb", "Nb", "Nb", "Nb", "Nb", "Nb", "Nb", "Nb", "Nb", "Nb", "Nb", "Nb", "Nb", "Nb", "Nb", "Nb", "Nb", "Nb", "Nb", "Nb", "Nb", "Nb", "Nb", "Nb", "Nb", "Nb", "Nb", "Nb", "Nb", "Nb", "Nb", "Nb", "Nb", "Nb", "Nb", "Nb", "Nb", "Nb", "Nb", "Nb", "Nb"], "positions_A": [[-21.19, 0.46, 19.679], [-20.928, 0.43, 16.842], [-21.299, 2.592, 21.239], [-20.381, 2.916, 15.608], [-17.232, 0.562, 19.003], [-17.281, 0.949, 16.053], [-17.12, 2.422, 20.987], [-16.853, 4.345, 14.468], [-19.239, 3.764, 20.118], [-18.592, 4.084, 17.429], [-19.12, 6.145, 21.306], [-19.461, 6.792, 14.522], [-21.072, 7.357, 19.946], [-19.918, 6.826, 17.444], [-21.054, 9.784, 20.943], [-21.873, 9.338, 14.476], [-15.068, 3.834, 20.054], [-15.77, 3.417, 17.301], [-15.157, 6.167, 21.3], [-14.319, 6.815, 14.628], [-17.148, 7.151, 19.782], [-17.077, 6.71, 16.862], [-17.116, 9.672, 20.595], [-16.863, 9.355, 14.584], [-19.178, 10.684, 19.216], [-19.409, 9.62, 16.501], [-19.039, 13.052, 20.434], [-19.406, 12.448, 15.445], [-11.155, 3.807, 19.765], [-12.26, 4.44, 17.276], [-11.137, 6.197, 20.956], [-10.813, 5.926, 15.551], [-13.237, 7.339, 19.818], [-14.41, 6.263, 17.522], [-13.23, 9.775, 20.797], [-11.807, 9.269, 14.39], [-15.129, 10.66, 19.114], [-14.472, 10.147, 16.323], [-15.316, 13.041, 20.308], [-15.285, 12.887, 15.634], [-11.071, 10.756, 19.676], [-9.794, 11.526, 17.286], [-11.199, 13.116, 20.932], [-11.274, 12.885, 15.436], [-13.149, 14.329, 19.636], [-13.192, 14.303, 16.779], [-13.048, 16.455, 21.19], [-13.487, 16.734, 15.468], [0.046, -0.088, 13.358], [0.026, 4.679, 13.291], [-2.352, 2.29, 13.501], [-4.86, -0.056, 13.683], [-7.239, -2.477, 13.362], [-9.459, -4.663, 13.217], [-0.108, 9.299, 13.226], [-2.444, 6.871, 13.277], [-4.852, 4.8, 13.491], [-7.283, 2.306, 13.488], [-9.775, 0.007, 13.367], [-2.438, 11.433, 13.344], [-4.843, 8.981, 13.264], [-7.103, 7.049, 13.372], [-9.457, 4.823, 13.542], [0.006, 11.55, 11.763], [0.014, 2.288, 11.68], [-2.42, -0.023, 11.814], [-4.822, -2.33, 11.74], [-7.16, 9.235, 11.671], [-9.56, 6.926, 11.746], [-0.032, 6.956, 11.721], [-2.421, 4.615, 11.826], [-4.81, 2.328, 11.849], [-7.232, -0.023, 11.789], [-9.626, -2.34, 11.759], [-2.454, 9.212, 11.702], [-4.79, 6.869, 11.682], [-7.177, 4.641, 11.824], [-9.621, 2.351, 11.755], [0.0, 9.254, 10.114], [0.0, 0.0, 10.114], [-2.404, 11.568, 10.114], [-4.809, 9.254, 10.114], [-7.213, 6.941, 10.114], [-9.617, 4.627, 10.114], [0.0, 4.627, 10.114], [-2.404, 2.314, 10.114], [-4.809, 0.0, 10.114], [-7.213, -2.314, 10.114], [-9.617, -4.627, 10.114], [-2.404, 6.941, 10.114], [-4.809, 4.627, 10.114], [-7.213, 2.314, 10.114], [-9.617, 0.0, 10.114], [-12.021, 0.0, 8.43], [0.0, 11.568, 8.43], [-2.404, 9.254, 8.43], [-4.809, 6.941, 8.43], [-7.213, 4.627, 8.43], [-9.617, 2.314, 8.43], [0.0, 2.314, 8.43], [-2.404, 0.0, 8.43], [-4.809, -2.314, 8.43], [-7.213, 9.254, 8.43], [-9.617, 6.941, 8.43], [-2.404, 4.627, 8.43], [-4.809, 2.314, 8.43], [-7.213, 0.0, 8.43], [-9.617, -2.314, 8.43], [0.0, 4.627, 7.0], [0.0, 9.254, 7.0], [-2.404, 6.941, 7.0], [-4.809, 4.627, 7.0], [-7.213, 2.314, 7.0], [-9.617, 0.0, 7.0], [0.0, 0.0, 7.0], [-2.404, 11.568, 7.0], [-4.809, 9.254, 7.0], [-7.213, 6.941, 7.0], [-9.617, 4.627, 7.0], [-2.404, 2.314, 7.0], [-4.809, 0.0, 7.0], [-7.213, -2.314, 7.0], [-9.617, -4.627, 7.0]]}, "structure_after_dft": {"cell_A": [[0.0, 13.881, 0.0], [-12.021, -6.941, 0.0], [0.0, 0.0, 28.306]], "symbols": ["In", "In", "Se", "Se", "In", "In", "Se", "Se", "In", "In", "Se", "Se", "In", "In", "Se", "Se", "In", "In", "Se", "Se", "In", "In", "Se", "Se", "In", "In", "Se", "Se", "In", "In", "Se", "Se", "In", "In", "Se", "Se", "In", "In", "Se", "Se", "In", "In", "Se", "Se", "In", "In", "Se", "Se", "Nb", "Nb", "Nb", "Nb", "Nb", "Nb", "Nb", "Nb", "Nb", "Nb", "Nb", "Nb", "Nb", "Nb", "Nb", "Nb", "Nb", "Nb", "Nb", "Nb", "Nb", "Nb", "Nb", "Nb", "Nb", "Nb", "Nb", "Nb", "Nb", "Nb", "Nb", "Nb", "Nb", "Nb", "Nb", "Nb", "Nb", "Nb", "Nb", "Nb", "Nb", "Nb", "Nb", "Nb", "Nb", "Nb", "Nb", "Nb", "Nb", "Nb", "Nb", "Nb", "Nb", "Nb", "Nb", "Nb", "Nb", "Nb", "Nb", "Nb", "Nb", "Nb", "Nb", "Nb", "Nb", "Nb", "Nb", "Nb", "Nb", "Nb", "Nb", "Nb", "Nb", "Nb", "Nb"], "positions_A": [[-21.096, 0.504, 19.057], [-20.55, 0.632, 16.159], [-21.276, 2.396, 21.019], [-20.425, 3.453, 15.588], [-17.259, 0.495, 19.0], [-17.46, 0.965, 16.069], [-17.106, 2.286, 21.084], [-16.909, 4.424, 14.492], [-19.164, 3.716, 20.26], [-18.654, 4.226, 17.571], [-19.068, 6.056, 21.558], [-19.45, 6.854, 14.528], [-20.976, 7.334, 20.217], [-19.858, 6.926, 17.662], [-21.04, 9.841, 20.953], [-21.871, 9.338, 14.577], [-15.149, 3.693, 19.991], [-15.916, 3.222, 17.266], [-15.108, 6.077, 21.12], [-14.338, 6.815, 14.586], [-17.239, 7.056, 19.806], [-17.069, 6.673, 16.822], [-17.109, 9.628, 20.482], [-16.852, 9.331, 14.638], [-19.177, 10.764, 19.203], [-19.376, 9.57, 16.622], [-19.158, 13.105, 20.366], [-19.225, 11.782, 14.594], [-11.124, 3.731, 19.637], [-12.138, 4.214, 17.085], [-10.996, 6.22, 20.523], [-10.752, 5.897, 15.566], [-13.2, 7.318, 19.611], [-14.374, 6.058, 17.43], [-13.188, 9.721, 20.665], [-11.829, 9.298, 14.545], [-15.111, 10.606, 19.029], [-14.524, 10.323, 16.224], [-15.299, 12.979, 20.238], [-15.401, 12.959, 15.659], [-11.0, 10.768, 19.685], [-9.872, 11.759, 17.34], [-11.181, 13.09, 21.012], [-11.247, 13.026, 15.442], [-13.108, 14.243, 19.639], [-13.22, 14.266, 16.794], [-13.039, 16.434, 21.073], [-13.575, 16.585, 15.373], [0.099, -0.061, 13.387], [0.028, 4.671, 13.298], [-2.339, 2.299, 13.496], [-4.895, -0.032, 13.614], [-7.323, -2.406, 13.352], [-9.452, -4.649, 13.389], [-0.087, 9.307, 13.188], [-2.487, 6.897, 13.295], [-4.812, 4.703, 13.348], [-7.33, 2.362, 13.532], [-9.775, 0.008, 13.302], [-2.484, 11.454, 13.274], [-4.849, 9.099, 13.279], [-7.171, 7.154, 13.434], [-9.68, 4.764, 13.39], [-0.01, 11.57, 11.771], [0.021, 2.309, 11.758], [-2.4, -0.017, 11.799], [-4.825, -2.318, 11.75], [-7.201, 9.257, 11.763], [-9.596, 6.951, 11.787], [-0.03, 6.954, 11.752], [-2.394, 4.627, 11.835], [-4.81, 2.33, 11.828], [-7.242, -0.008, 11.764], [-9.644, -2.329, 11.796], [-2.449, 9.228, 11.732], [-4.805, 6.915, 11.755], [-7.202, 4.662, 11.797], [-9.635, 2.336, 11.757], [0.0, 9.254, 10.148], [0.0, 0.0, 10.148], [-2.404, 11.568, 10.148], [-4.809, 9.254, 10.148], [-7.213, 6.941, 10.148], [-9.617, 4.627, 10.148], [0.0, 4.627, 10.148], [-2.404, 2.314, 10.148], [-4.809, 0.0, 10.148], [-7.213, -2.314, 10.148], [-9.617, -4.627, 10.148], [-2.404, 6.941, 10.148], [-4.809, 4.627, 10.148], [-7.213, 2.314, 10.148], [-9.617, 0.0, 10.148], [-12.021, 0.0, 8.484], [0.0, 11.568, 8.484], [-2.404, 9.254, 8.484], [-4.809, 6.941, 8.484], [-7.213, 4.627, 8.484], [-9.617, 2.314, 8.484], [0.0, 2.314, 8.484], [-2.404, 0.0, 8.484], [-4.809, -2.314, 8.484], [-7.213, 9.254, 8.484], [-9.617, 6.941, 8.484], [-2.404, 4.627, 8.484], [-4.809, 2.314, 8.484], [-7.213, 0.0, 8.484], [-9.617, -2.314, 8.484], [0.0, 4.627, 7.086], [0.0, 9.254, 7.086], [-2.404, 6.941, 7.086], [-4.809, 4.627, 7.086], [-7.213, 2.314, 7.086], [-9.617, 0.0, 7.086], [0.0, 0.0, 7.086], [-2.404, 11.568, 7.086], [-4.809, 9.254, 7.086], [-7.213, 6.941, 7.086], [-9.617, 4.627, 7.086], [-2.404, 2.314, 7.086], [-4.809, 0.0, 7.086], [-7.213, -2.314, 7.086], [-9.617, -4.627, 7.086]]}}, {"contact_thickness": "6 planes", "contact_strains": [0.032, -0.007], "area_A2": 166.87, "weight": 0.5, "values": {"electron_barrier_eV": 0.868, "hole_barrier_eV": 1.544, "work_function_of_slab_underside_eV": 3.623, "vacuum_level_change_on_adding_sheet_eV": 1.436, "rigid_work_of_separation_J_per_m2": 4.583, "spacing_between_outer_planes_A": 1.693}, "largest_force_eV_per_A": 0.026, "structure_from_learned_potential": {"cell_A": [[0.0, 13.881, 0.0], [-12.021, -6.941, 0.0], [0.0, 0.0, 30.019]], "symbols": ["In", "In", "Se", "Se", "In", "In", "Se", "Se", "In", "In", "Se", "Se", "In", "In", "Se", "Se", "In", "In", "Se", "Se", "In", "In", "Se", "Se", "In", "In", "Se", "Se", "In", "In", "Se", "Se", "In", "In", "Se", "Se", "In", "In", "Se", "Se", "In", "In", "Se", "Se", "In", "In", "Se", "Se", "Nb", "Nb", "Nb", "Nb", "Nb", "Nb", "Nb", "Nb", "Nb", "Nb", "Nb", "Nb", "Nb", "Nb", "Nb", "Nb", "Nb", "Nb", "Nb", "Nb", "Nb", "Nb", "Nb", "Nb", "Nb", "Nb", "Nb", "Nb", "Nb", "Nb", "Nb", "Nb", "Nb", "Nb", "Nb", "Nb", "Nb", "Nb", "Nb", "Nb", "Nb", "Nb", "Nb", "Nb", "Nb", "Nb", "Nb", "Nb", "Nb", "Nb", "Nb", "Nb", "Nb", "Nb", "Nb", "Nb", "Nb", "Nb", "Nb", "Nb", "Nb", "Nb", "Nb", "Nb", "Nb", "Nb", "Nb", "Nb", "Nb", "Nb", "Nb", "Nb", "Nb", "Nb", "Nb", "Nb", "Nb", "Nb", "Nb", "Nb", "Nb", "Nb", "Nb", "Nb", "Nb", "Nb", "Nb", "Nb", "Nb", "Nb"], "positions_A": [[-17.537, 0.47, 21.3], [-17.759, 0.434, 18.441], [-17.442, 2.59, 22.866], [-18.275, 2.914, 17.202], [-13.458, 0.438, 21.425], [-12.206, -0.586, 19.127], [-13.478, 2.854, 22.468], [-14.627, 2.397, 16.117], [-15.635, 3.876, 21.367], [-16.829, 4.616, 18.918], [-15.44, 6.193, 22.708], [-15.38, 5.976, 17.109], [-17.584, 7.368, 21.726], [-18.588, 7.095, 19.11], [-17.638, 9.85, 22.606], [-16.612, 9.342, 16.122], [-11.584, 3.737, 20.792], [-12.02, 3.156, 17.994], [-11.413, 6.128, 21.943], [-11.451, 5.943, 17.336], [-13.586, 7.406, 21.271], [-13.51, 7.413, 18.426], [-13.624, 9.567, 22.772], [-13.027, 9.837, 17.162], [-15.529, 10.79, 21.366], [-14.398, 11.452, 18.883], [-15.562, 13.171, 22.572], [-15.841, 12.906, 17.135], [-7.452, 3.758, 20.82], [-7.02, 2.944, 18.069], [-7.661, 6.127, 22.03], [-7.716, 5.766, 17.304], [-9.505, 7.548, 20.67], [-9.522, 7.913, 17.725], [-9.595, 9.365, 22.698], [-9.625, 11.308, 16.102], [-11.58, 10.803, 21.644], [-10.676, 10.52, 18.932], [-11.516, 13.147, 22.896], [-12.162, 13.764, 16.231], [-7.517, 10.724, 21.818], [-7.856, 11.322, 19.123], [-7.567, 13.117, 23.019], [-7.04, 13.759, 16.151], [-9.49, 14.143, 21.44], [-9.461, 13.782, 18.5], [-9.536, 16.671, 22.209], [-9.582, 16.352, 16.243], [0.062, 0.03, 14.978], [-0.005, 4.489, 15.011], [-2.272, 2.322, 14.899], [-4.698, 0.004, 15.0], [-7.208, -2.473, 15.025], [-9.602, -4.884, 14.923], [-0.046, 9.259, 15.159], [-2.488, 6.931, 15.019], [-4.825, 4.748, 14.998], [-7.146, 2.335, 15.12], [-9.602, -0.023, 15.307], [-2.41, 11.666, 14.966], [-4.944, 9.262, 14.921], [-7.332, 7.059, 15.081], [-9.594, 4.829, 15.153], [0.019, 11.592, 13.466], [0.047, 2.302, 13.32], [-2.36, 0.022, 13.358], [-4.792, -2.332, 13.408], [-7.254, 9.248, 13.317], [-9.619, 6.892, 13.335], [0.002, 6.927, 13.433], [-2.423, 4.615, 13.414], [-4.794, 2.334, 13.364], [-7.205, -0.018, 13.4], [-9.616, -2.319, 13.367], [-2.413, 9.26, 13.366], [-4.863, 6.969, 13.38], [-7.233, 4.671, 13.468], [-9.613, 2.352, 13.471], [0.0, 9.254, 11.795], [0.0, 0.0, 11.795], [-2.404, 11.568, 11.795], [-4.809, 9.254, 11.795], [-7.213, 6.941, 11.795], [-9.617, 4.627, 11.795], [0.0, 4.627, 11.795], [-2.404, 2.314, 11.795], [-4.809, 0.0, 11.795], [-7.213, -2.314, 11.795], [-9.617, -4.627, 11.795], [-2.404, 6.941, 11.795], [-4.809, 4.627, 11.795], [-7.213, 2.314, 11.795], [-9.617, 0.0, 11.795], [-12.021, 0.0, 10.083], [0.0, 11.568, 10.083], [-2.404, 9.254, 10.083], [-4.809, 6.941, 10.083], [-7.213, 4.627, 10.083], [-9.617, 2.314, 10.083], [0.0, 2.314, 10.083], [-2.404, 0.0, 10.083], [-4.809, -2.314, 10.083], [-7.213, 9.254, 10.083], [-9.617, 6.941, 10.083], [-2.404, 4.627, 10.083], [-4.809, 2.314, 10.083], [-7.213, 0.0, 10.083], [-9.617, -2.314, 10.083], [0.0, 4.627, 8.442], [0.0, 9.254, 8.442], [-2.404, 6.941, 8.442], [-4.809, 4.627, 8.442], [-7.213, 2.314, 8.442], [-9.617, 0.0, 8.442], [0.0, 0.0, 8.442], [-2.404, 11.568, 8.442], [-4.809, 9.254, 8.442], [-7.213, 6.941, 8.442], [-9.617, 4.627, 8.442], [-2.404, 2.314, 8.442], [-4.809, 0.0, 8.442], [-7.213, -2.314, 8.442], [-9.617, -4.627, 8.442], [0.0, 2.314, 7.0], [0.0, 6.941, 7.0], [-2.404, 4.627, 7.0], [-4.809, 2.314, 7.0], [-7.213, 0.0, 7.0], [-9.617, -2.314, 7.0], [0.0, 11.568, 7.0], [-2.404, 9.254, 7.0], [-4.809, 6.941, 7.0], [-7.213, 4.627, 7.0], [-9.617, 2.314, 7.0], [-2.404, 0.0, 7.0], [-4.809, -2.314, 7.0], [-7.213, 9.254, 7.0], [-9.617, 6.941, 7.0]]}, "structure_after_dft": {"cell_A": [[0.0, 13.881, 0.0], [-12.021, -6.941, 0.0], [0.0, 0.0, 30.019]], "symbols": ["In", "In", "Se", "Se", "In", "In", "Se", "Se", "In", "In", "Se", "Se", "In", "In", "Se", "Se", "In", "In", "Se", "Se", "In", "In", "Se", "Se", "In", "In", "Se", "Se", "In", "In", "Se", "Se", "In", "In", "Se", "Se", "In", "In", "Se", "Se", "In", "In", "Se", "Se", "In", "In", "Se", "Se", "Nb", "Nb", "Nb", "Nb", "Nb", "Nb", "Nb", "Nb", "Nb", "Nb", "Nb", "Nb", "Nb", "Nb", "Nb", "Nb", "Nb", "Nb", "Nb", "Nb", "Nb", "Nb", "Nb", "Nb", "Nb", "Nb", "Nb", "Nb", "Nb", "Nb", "Nb", "Nb", "Nb", "Nb", "Nb", "Nb", "Nb", "Nb", "Nb", "Nb", "Nb", "Nb", "Nb", "Nb", "Nb", "Nb", "Nb", "Nb", "Nb", "Nb", "Nb", "Nb", "Nb", "Nb", "Nb", "Nb", "Nb", "Nb", "Nb", "Nb", "Nb", "Nb", "Nb", "Nb", "Nb", "Nb", "Nb", "Nb", "Nb", "Nb", "Nb", "Nb", "Nb", "Nb", "Nb", "Nb", "Nb", "Nb", "Nb", "Nb", "Nb", "Nb", "Nb", "Nb", "Nb", "Nb", "Nb", "Nb", "Nb", "Nb"], "positions_A": [[-17.501, 0.354, 21.244], [-17.674, 0.409, 18.386], [-17.366, 2.467, 22.81], [-18.276, 2.897, 17.232], [-13.391, 0.357, 21.411], [-12.212, -0.608, 19.086], [-13.425, 2.792, 22.354], [-14.635, 2.387, 16.159], [-15.612, 3.764, 21.282], [-16.9, 4.579, 18.927], [-15.42, 6.079, 22.603], [-15.438, 5.961, 17.132], [-17.624, 7.23, 21.722], [-18.656, 7.095, 19.083], [-17.583, 9.728, 22.564], [-16.63, 9.351, 16.156], [-11.499, 3.627, 20.671], [-11.972, 3.301, 17.85], [-11.326, 6.018, 21.852], [-11.314, 6.026, 17.336], [-13.517, 7.27, 21.234], [-13.503, 7.334, 18.395], [-13.588, 9.411, 22.754], [-12.984, 9.749, 17.169], [-15.474, 10.648, 21.333], [-14.352, 11.323, 18.865], [-15.501, 13.059, 22.481], [-15.742, 12.874, 17.155], [-7.41, 3.699, 20.8], [-7.085, 2.933, 18.036], [-7.585, 6.029, 22.08], [-7.641, 5.743, 17.231], [-9.374, 7.475, 20.672], [-9.338, 8.03, 17.749], [-9.507, 9.184, 22.814], [-9.612, 11.358, 16.115], [-11.475, 10.576, 21.729], [-10.754, 10.596, 18.974], [-11.489, 12.976, 22.851], [-12.154, 13.785, 16.198], [-7.494, 10.612, 21.904], [-7.909, 11.299, 19.224], [-7.509, 12.977, 23.145], [-7.044, 13.765, 16.124], [-9.393, 13.909, 21.433], [-9.487, 13.776, 18.434], [-9.497, 16.493, 22.092], [-9.582, 16.345, 16.169], [0.048, -0.003, 14.95], [0.0, 4.506, 14.95], [-2.284, 2.355, 14.886], [-4.675, -0.004, 14.953], [-7.186, -2.473, 14.988], [-9.605, -4.79, 14.896], [-0.072, 9.27, 15.08], [-2.518, 6.922, 14.972], [-4.82, 4.776, 14.985], [-7.124, 2.335, 15.034], [-9.595, -0.028, 15.189], [-2.44, 11.67, 14.953], [-4.949, 9.276, 14.924], [-7.314, 7.063, 15.038], [-9.607, 4.829, 15.029], [-0.0, 11.592, 13.424], [0.03, 2.294, 13.341], [-2.374, 0.019, 13.361], [-4.8, -2.32, 13.382], [-7.244, 9.254, 13.331], [-9.622, 6.914, 13.348], [-0.017, 6.938, 13.385], [-2.414, 4.632, 13.384], [-4.786, 2.35, 13.354], [-7.19, -0.003, 13.362], [-9.616, -2.324, 13.363], [-2.427, 9.275, 13.362], [-4.85, 6.968, 13.369], [-7.218, 4.674, 13.42], [-9.615, 2.357, 13.39], [0.0, 9.254, 11.806], [0.0, 0.0, 11.806], [-2.404, 11.568, 11.806], [-4.809, 9.254, 11.806], [-7.213, 6.941, 11.806], [-9.617, 4.627, 11.806], [0.0, 4.627, 11.806], [-2.404, 2.314, 11.806], [-4.809, 0.0, 11.806], [-7.213, -2.314, 11.806], [-9.617, -4.627, 11.806], [-2.404, 6.941, 11.806], [-4.809, 4.627, 11.806], [-7.213, 2.314, 11.806], [-9.617, 0.0, 11.806], [-12.021, 0.0, 10.1], [0.0, 11.568, 10.1], [-2.404, 9.254, 10.1], [-4.809, 6.941, 10.1], [-7.213, 4.627, 10.1], [-9.617, 2.314, 10.1], [0.0, 2.314, 10.1], [-2.404, 0.0, 10.1], [-4.809, -2.314, 10.1], [-7.213, 9.254, 10.1], [-9.617, 6.941, 10.1], [-2.404, 4.627, 10.1], [-4.809, 2.314, 10.1], [-7.213, 0.0, 10.1], [-9.617, -2.314, 10.1], [0.0, 4.627, 8.48], [0.0, 9.254, 8.48], [-2.404, 6.941, 8.48], [-4.809, 4.627, 8.48], [-7.213, 2.314, 8.48], [-9.617, 0.0, 8.48], [0.0, 0.0, 8.48], [-2.404, 11.568, 8.48], [-4.809, 9.254, 8.48], [-7.213, 6.941, 8.48], [-9.617, 4.627, 8.48], [-2.404, 2.314, 8.48], [-4.809, 0.0, 8.48], [-7.213, -2.314, 8.48], [-9.617, -4.627, 8.48], [0.0, 2.314, 7.067], [0.0, 6.941, 7.067], [-2.404, 4.627, 7.067], [-4.809, 2.314, 7.067], [-7.213, 0.0, 7.067], [-9.617, -2.314, 7.067], [0.0, 11.568, 7.067], [-2.404, 9.254, 7.067], [-4.809, 6.941, 7.067], [-7.213, 4.627, 7.067], [-9.617, 2.314, 7.067], [-2.404, 0.0, 7.067], [-4.809, -2.314, 7.067], [-7.213, 9.254, 7.067], [-9.617, 6.941, 7.067]]}}], "notes_on_the_results": {"notes": ["in the first cell, the atoms of the sheet's lowest plane lie from 1.12 to 2.29 Å over the contact's top plane, and the barriers are means over places that differ by up to 0.58 eV", "in the second cell, the atoms of the sheet's lowest plane lie from 1.13 to 2.35 Å over the contact's top plane, and the barriers are means over places that differ by up to 0.52 eV", "a bond in the sheet has changed by over 10%, so the barriers only say where the free sheet's edges would lie"]}, "run_times": ["starting structure from the learned potential PET-MAD, 2 runs (123 to 138 atoms): 118 to 128 s each on 16 vCPUs (AMD EPYC).", "r²SCAN+rVV10 relaxation in our DFT code, 2 runs (123 to 138 atoms): 1,278 to 2,912 s each on 60 vCPUs (AMD EPYC).", "r²SCAN+rVV10 single point in our DFT code, 2 runs (123 to 138 atoms): 217 to 298 s each on 60 vCPUs (AMD EPYC, Intel Xeon).", "r²SCAN+rVV10 single points on the whole and its two parts in our DFT code, 2 runs (123 to 138 atoms): 400 to 445 s each on 60 vCPUs (AMD EPYC)."]}